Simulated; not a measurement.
{"formula": "Ba3CrSb2O9", "space_group": "P-3m1", "property": "band gap", "method": {"name": "HSE06, without phonons or spin–orbit coupling", "program": "dft", "known_error": "In our tests HSE06 left no gap in two magnets that are measured to have one of about 1 eV or more."}, "notes": ["The calculation keeps the crystal's symmetry, so it could miss a gap that needs orbitals or charges to order, or atoms to pair.", "The remaining notes are on the crystal's structure and ground state.", "r²SCAN+U can choose the wrong magnetic order, or give one to a crystal that really has none."], "caution": "The crystal's structure or ground state is in some doubt; see the notes after the results.", "structure": {"cell": {"a": 5.797, "c": 7.109}, "sites": [["Ba", "1a", 0, 0, 0], ["Ba", "2d", "1/3", "2/3", 0.3382], ["Cr", "1b", 0, 0, 0.5], ["Sb", "2d", "1/3", "2/3", 0.8244], ["O", "3e", 0.5, 0, 0], ["O", "6i", 0.1673, 0.8327, 0.6679]], "relaxed_in": "r²SCAN+U (U = 1 eV on Cr)", "starting_structure": "a calculated one from the Alexandria database"}, "values": {"band_gap_eV": 0.0, "sizes_of_the_largest_moments_within_atomic_spheres_μB": {"Cr": 2.69}}, "ground_state": {"method": "r²SCAN+U", "program": "dft", "energy_above_hull_meV_per_atom": 40, "band_gap_eV": 0.0, "band_gap_with_spin_orbit_eV": 0.0, "magnetic_order": "ferromagnetic"}, "notes_on_the_results": {"notes": ["Neither spin has a gap at the Fermi level in HSE06.", "The remaining notes are on the crystal's structure and ground state.", "The ground state's Fermi level lies about 1.4 eV above a gap of about 0.4 eV, with 1 electron between them for every 15 atoms.", "The crystal comes out as a metal with its U, which suits insulators: a U favours moments, and an order of charges or orbitals that would open a gap can be missed."]}, "run_times": {"this_property": ["HSE06 single point with band energies, 2 runs (15 atoms, 100 k-points, bands at 4 k-points, spin-polarised): 82 to 97 s each on 16 vCPUs (AMD EPYC).", "PBEsol+U single point, 6 runs (15 atoms, 18 k-points, spin-polarised): 10 to 14 s each on 4 vCPUs (AMD EPYC), summing to 73 s.", "PBEsol+U search for the lowest filling of the orbitals (15 atoms, 18 k-points, spin-polarised, light settings): 8 s on 4 vCPUs (AMD EPYC).", "Together these used 53 vCPU-minutes."]}}